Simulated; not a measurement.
{"formula": "V3Mn4Si", "space_group": "R-3m", "property": "relaxed structure and formation energy", "method": {"name": "r²SCAN", "program": "dft", "known_error": "On magnetic metals in our tests, it missed measured formation enthalpies by 0.08 eV per atom and volumes by 2% on average. Its competing phases and elements may have used any of our builds. Put on one zero, their energies agreed within 0.13 meV per atom in nine of ten, but about one magnetic run in fifty ended in another state."}, "notes": ["A learned potential took the relaxation's first steps, and DFT finished it. No distortion of lower symmetry was looked for, except any that an order of spins or orbitals brings, so the crystal may be unstable against one.", "The hull is built from a list of measured and predicted phases of these elements, in the same method. Most of those were relaxed by a learned potential and then loosely by DFT, which in a few left the potential's cell as it was.", "In our tests the cohesive energies of 22 transition metals missed by 0.4 eV per atom on average, and a compound carries its elements' errors in proportion.", "The states at the Fermi level are averaged over about 0.1 eV.", "A label such as V1 counts that element's sites, in the structure's order.", "The formation energy is relative to bcc V, antiferromagnetic δ-Mn (lower in r²SCAN than its usual form) and diamond Si.", "Our list of phases has no other structure of this formula, so none was compared.", "A non-collinear magnetic order, of which none was calculated, may be lower.", "r²SCAN can give a metal moments that are too large, or that the real one lacks, and can choose the wrong order.", "r²SCAN's large moments on V made several metals' volumes over 5% too large in our tests."], "values": {"formation_energy_eV_per_atom": -0.331, "energy_above_hull_meV_per_atom": 0, "cohesive_energy_eV_per_atom": 4.28, "band_gap_eV": 0.0, "states_at_fermi_level_per_eV_per_atom": 0.23, "unenhanced_sommerfeld_coefficient_mJ_per_K2_per_mol_of_atoms": 0.55, "density_g_per_cm3": 6.33, "volume_Å3_per_atom": 13.13, "magnetic_order": "ferrimagnetic", "kind_of_order_is_decided_in_this_method": true, "net_moment_μB_per_formula_unit": 4.98, "dimensions_of_bonding": 3, "is_polar": false, "nearest_neighbours_Å": {"V–Mn": 2.53, "Mn–Si": 2.58}, "neighbours": {"V1": "8 Mn (2 at 2.56 and 6 at 2.57 Å) and 6 V at 3.02 Å", "V2": "8 Mn at 2.53 to 2.66 Å, 3 Si at 2.93 Å and 3 V at 3.02 Å", "Mn1": "5 V (1 at 2.53, 3 at 2.54 and 1 at 2.56 Å), 3 Si at 2.58 Å and 6 Mn (3 at 2.96 and 3 at 3.00 Å)", "Mn2": "7 V (3 at 2.57, 3 at 2.60 and 1 at 2.66 Å), 1 Si at 2.59 Å and 6 Mn (3 at 2.96 and 3 at 2.97 Å)", "Si": "8 Mn (6 at 2.58 and 2 at 2.59 Å) and 6 V at 2.93 Å"}, "lowest_mixture_of_other_formulas": [{"formula": "V5Mn6Si", "space_group": "Cmmm", "share_of_atoms": 0.75, "formation_energy_eV_per_atom": -0.287, "structure_is_from": "Alexandria"}, {"formula": "Mn2VSi", "space_group": "Fm-3m", "share_of_atoms": 0.25, "formation_energy_eV_per_atom": -0.402, "structure_is_from": "the Materials Project"}], "energy_above_that_mixture_meV_per_atom": -15}, "structure": {"cell": {"a": 4.194, "c": 20.681}, "sites": [["V", "3a", 0, 0, 0], ["V", "6c", 0, 0, 0.2461], ["Mn", "6c", 0, 0, 0.1238], ["Mn", "6c", 0, 0, 0.375], ["Si", "3b", 0, 0, 0.5]], "relaxed_in": "r²SCAN", "before_relaxation": {"source": "a guess, made by putting other elements into another crystal's structure, and relaxing or resizing it with learned potentials", "space_group": "R-3m", "cell": {"a": 4.02, "c": 19.877}, "sites": [["V", "3a", 0, 0, 0], ["V", "6c", 0, 0, 0.2456], ["Mn", "6c", 0, 0, 0.1238], ["Mn", "6c", 0, 0, 0.3742], ["Si", "3b", 0, 0, 0.5]]}}, "notes_on_the_results": {"notes": ["Its electrons could fill whole bands, but these overlap the next by at least 0.70 eV."]}, "run_times": {"relaxation_and_ground_state": ["The learned potential PET-OMat, first guess at the structure, which DFT may not use (8 atoms): 8 s on 4 vCPUs (AMD EPYC).", "r²SCAN single point, 3 runs (8 atoms, spin-polarised): from 20 s (338 k-points, light settings) to 42 s (108 k-points) on 4 vCPUs (AMD EPYC), summing to 95 s.", "r²SCAN relaxation, 3 runs (spin-polarised): from 14 s (16 atoms, 256 k-points, 5 steps) to 16 s (8 atoms, 392 k-points, 6 steps) on 16 vCPUs (AMD EPYC), summing to 45 s.", "r²SCAN single point, 54 runs: from 6 s (8 atoms, 338 k-points, spin-polarised, light settings) to 36 s (8 atoms, 864 k-points, spin-polarised) on 4 vCPUs (AMD EPYC), summing to 17 min.", "r²SCAN single point, 15 runs (16 atoms, 196 k-points, spin-polarised, light settings): 10 to 16 s each on 16 vCPUs, summing to 3.2 min.", "r²SCAN single point with band energies, 4 runs (8 atoms, 864 k-points, spin-polarised): from 7 s (bands at 23 k-points) to 19 s (bands at 665 k-points) on 16 vCPUs (AMD EPYC), summing to 50 s.", "Together these used 2.5 vCPU-hours."]}}